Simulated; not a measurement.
{"formula": "BaMnCl4", "space_group": "I4_1/amd", "property": "magnetocrystalline anisotropy and orbital moments", "method": {"name": "r²SCAN with spin–orbit coupling, in the projected form, by second variation", "program": "dft", "known_error": "On insulators with first-row d³ or high-spin d⁵ ions in our tests, it missed the measured anisotropy by up to 0.35 meV per magnetic atom. On eight of those in the DFT code, second variation missed by up to 0.13 meV, which was half of that crystal's measured value, and gave the wrong sign for one with a tiny anisotropy. r²SCAN has no unique form for spins that can tilt. On 60 random magnets with small cells, in the DFT code but with older PAW data and coarser k-meshes, the spin–orbit part in its multicollinear form, which we trust less, differed from the projected form's by a median of 21%, and had the other sign for 6. In the projected form, second variation came within 10% of self-consistent runs for 56 of the 58 of those that had both."}, "notes": ["The anisotropy is for 0 K, and includes the dipolar energy. We haven't tested the orbital moments against measurements.", "The remaining notes are on the crystal's structure and ground state.", "In our tests on five chlorides and bromides, the gap in r²SCAN with a U was up to 1.5 eV too narrow.", "r²SCAN+U+rVV10 can choose the wrong magnetic order, or give one to a crystal that really has none."], "caution": "Some of these results are doubtful; see the notes after them.", "values": {"anisotropy_constant_MJ_per_m3": -0.023, "anisotropy_energy_meV_per_magnetic_atom": -0.028, "easy_plane_at_right_angles_to": "c", "direction_is_clear_of_the_known_error": false, "orbital_moments_μB": {"spins along c": {"Mn": 0.004}, "spins along a": {"Mn": 0.005}}}, "structure": {"origin_choice": 2, "cell": {"a": 9.647, "c": 8.461}, "sites": [["Ba", "4a", 0, 0.75, 0.125], ["Mn", "4b", 0, 0.25, 0.375], ["Cl", "16h", 0, 0.0657, 0.1914]], "relaxed_in": "r²SCAN+U+rVV10 (U = 1.7 eV on Mn)", "starting_structure": "a calculated one from the Alexandria database"}, "ground_state": {"method": "r²SCAN+U+rVV10", "program": "dft", "energy_above_hull_meV_per_atom": 79, "magnetic_order": "antiferromagnetic"}, "notes_on_the_results": {"notes": ["In the calculated order, spins are opposed in all of the Mn–Mn pairs at 5.27 Å. The real crystal's pattern can be another.", "Spin–orbit coupling is added to the collinear state by second variation. In r²SCAN the spin moments within atomic spheres are Mn ±4.29, Cl ±0.04 μB. This calculation leaves out the U, so its moments and gap differ from the ground state's. Without spin–orbit coupling, and on a rough k-mesh, the gap is about 4.1 eV.", "The spins come out lying in the plane at right angles to c. Along c they cost 0.0279 meV per magnetic atom more, so K = −0.0227 MJ/m³, to within about 0.0006 from the k-points and their smearing. K is less than semilocal functionals usually miss by in an insulator, so which direction is easier isn't settled.", "In meV per magnetic atom, the energy along a less that along c is made of −0.0379 from spin–orbit coupling in second variation and +0.0100 from the dipolar fields between the atoms (without a sample's shape). Half the change in each element's spin–orbit energy is Ba −0.0027, Mn −0.0175, Cl −0.0174. That splits what two elements cause together equally between them, and would add up to the first part if second order were exact.", "Orbital moments are means over a site's atoms, projected on orthogonalised (Löwdin) atomic orbitals, in second variation, and positive where parallel to the atom's spin.", "The dipolar part is summed over the spin density of the run without spin–orbit coupling. It leaves out each atom's field on itself, taking an atom to be all the points that lie nearest to it. With touching spheres as the atoms, it would be +0.0048 meV per magnetic atom, in place of +0.0100.", "In its projected form, r²SCAN sees the spin density only along the direction that is being tested, so a tilt of the spins away from that direction has no exchange field.", "The finest k-mesh has 216 points, with a smearing of 0.05 eV. The directions are compared by their free energies at that smearing. The PAW data and the cutoff, of 528 eV, are the defaults of the DFT code."]}, "run_times": {"this_property": ["r²SCAN single point (12 atoms, 3×3×3 k-mesh, spin-polarised): 10 s on 4 vCPUs (Intel Xeon).", "NumPy and SciPy, dipolar sum over the spin density: 12 s on 4 vCPUs (Intel Xeon).", "r²SCAN single point with force-theorem magnetic anisotropy, continued from the converged state (12 atoms, 3×3×3 k-mesh, 6×6×6 k-mesh for the non-self-consistent bands, spin-polarised): 70 s on 4 vCPUs (Intel Xeon).", "Together these used 6.1 vCPU-minutes."]}}